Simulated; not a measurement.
{"formula": "SrY2S4", "space_group": "Cmcm", "property": "Seebeck coefficient against doping and temperature", "of": {"carriers": "electrons"}, "method": {"name": "Boltzmann equation at a constant relaxation time, on HSE06's bands with spin–orbit coupling, as our own script fitted them to its levels and r²SCAN's", "program": "The DFT code and BoltzTraP2 26.3.1", "known_error": "In our only tests with gaps over 1 eV in r²SCAN, on three oxides and TiCoSb, whose gaps reach 2.2 eV, it fell short of all 14 measured coefficients, typically by a third. Our checks add no k-points between the lines that a note describes, so a value can occasionally be off by several times what they show, above all where many bands cross near an edge, as in a supercell."}, "notes": ["Each mass is that of one parabolic band with as many electrons and the same conductivity or Seebeck coefficient.", "The values without an axis are for grains of all orientations side by side.", "While one sign of carrier conducts, the coefficient depends on how the relaxation time changes with energy, and not on its length. The second set of values has scattering in proportion to the density of states, which in doped crystals missed measurements by more, nearly always falling short, and sometimes had the wrong sign.", "The highest power factor is sought among the dopings of 10¹⁷ to 10²¹ per cm³ that give the coefficient the carriers' own sign, and leave the Fermi level within 0.5 eV of the gap.", "Doping only moves the Fermi level in the static crystal's bands, which is crude at 10²¹ per cm³. Phonon drag and polarons are left out, and whether the crystal can be so doped or so heated isn't calculated.", "The remaining notes are on the crystal's structure and ground state.", "The gap in r²SCAN+rVV10 is typically 20 to 30% too narrow, by our tests."], "caution": "The crystal's structure or ground state is in some doubt; see the notes after the results.", "values": {"net_doping_per_cm3": [1e+18, 1e+19, 1e+20, 1e+21], "seebeck_coefficient_microvolt_per_K": {"300 K": [-435, -242, -85, -19], "600 K": [-526, -329, -149, -37], "900 K": [-580, -383, -195, -55]}, "seebeck_coefficient_with_scattering_by_density_of_states_microvolt_per_K": {"300 K": [-390, -200, -56, -14], "600 K": [-477, -281, -106, -26], "900 K": [-527, -330, -146, -36]}, "seebeck_coefficient_by_axis_microvolt_per_K": {"a": {"300 K": [-434, -241, -85, -21], "600 K": [-526, -330, -151, -41], "900 K": [-583, -386, -199, -61]}, "b": {"300 K": [-437, -244, -87, -18], "600 K": [-529, -332, -152, -35], "900 K": [-583, -385, -197, -49]}, "c": {"300 K": [-433, -240, -82, 2], "600 K": [-517, -320, -134, 0], "900 K": [-557, -359, -165, -6]}}, "conductivity_over_relaxation_time_1e18_per_ohm_m_s": {"300 K": [0.054, 0.53, 5.2, 42], "600 K": [0.052, 0.52, 5.1, 42], "900 K": [0.051, 0.51, 4.9, 41]}, "conductivity_over_relaxation_time_by_axis_1e18_per_ohm_m_s": {"a": {"300 K": [0.097, 0.97, 9.4, 83], "600 K": [0.094, 0.94, 9.2, 83], "900 K": [0.092, 0.92, 9.1, 82]}, "b": {"300 K": [0.043, 0.43, 4.3, 36], "600 K": [0.043, 0.43, 4.2, 35], "900 K": [0.042, 0.42, 4.1, 34]}, "c": {"300 K": [0.021, 0.21, 2.0, 6.4], "600 K": [0.02, 0.2, 1.9, 6.3], "900 K": [0.018, 0.18, 1.6, 6.2]}}, "fermi_level_above_the_conduction_band_bottom_eV": {"300 K": [-0.06, 0.0, 0.12, 0.5], "600 K": [-0.19, -0.06, 0.1, 0.49], "900 K": [-0.33, -0.15, 0.06, 0.49]}, "conductivity_mass_in_electron_masses": {"300 K": [0.53, 0.53, 0.54, 0.67], "600 K": [0.54, 0.54, 0.55, 0.68], "900 K": [0.56, 0.56, 0.57, 0.69]}, "seebeck_mass_in_electron_masses": {"300 K": [0.63, 0.63, 0.64, 0.63], "600 K": [0.64, 0.64, 0.65, 0.63], "900 K": [0.65, 0.65, 0.66, 0.62]}, "highest_power_factor_over_relaxation_time_1e10_W_per_m_K2_s": {"300 K": 4.1, "600 K": 11, "900 K": 20}, "doping_at_that_power_factor_per_cm3": {"300 K": 4e+19, "600 K": 1e+20, "900 K": 2e+20}, "seebeck_coefficient_at_that_power_factor_microvolt_per_K": {"300 K": -131, "600 K": -132, "900 K": -138}, "gap_of_these_bands_eV": 2.22}, "structure": {"cell": {"a": 3.956, "b": 12.995, "c": 13.351}, "sites": [["Sr", "4c", 0, 0.1124, 0.25], ["Y", "8f", 0, 0.3657, 0.0692], ["S", "4a", 0, 0, 0], ["S", "4c", 0, 0.4491, 0.25], ["S", "8f", 0, 0.2701, 0.615]], "relaxed_in": "r²SCAN+rVV10", "starting_structure": "a calculated one from the Alexandria database"}, "ground_state": {"method": "r²SCAN+rVV10", "program": "dft", "energy_above_hull_meV_per_atom": 15, "magnetic_order": "none"}, "notes_on_the_results": {"notes": ["The bands are r²SCAN's, corrected by a fit to HSE06's own levels at 37 k-points. Near the edges the fit misses a point that is left out of it by about 2 meV, on average.", "The bands have a gap of 2.22 eV, against a gap of 1.70 eV in r²SCAN with spin–orbit coupling.", "The sums count the calculated bands' states within 1.2 eV of the band edges, with BoltzTraP2's limit on the Fermi function's argument (fd._FD_XMAX) set to 60. For the second set, our script finds the mean squared velocity at each energy in bins of 0.005 meV, on up to eight randomly shifted k-meshes.", "BoltzTraP2 interpolated the bands from 385 k-points that symmetry leaves distinct, and misses further points near the edges by about 1 meV. The crystal's lattice planes lie up to 13.4 Å apart, so each k-point near a band edge was put on a line of 12 across the zone, at right angles to those planes. As a check, the sums were repeated with lines of half as many, and with a Fourier series that is smoother from one line to the next, each time with other random shifts. That changes the given tables of Seebeck coefficients and conductivities by 5% or less, with a coefficient's size taken as at least 86 μV/K and at most 500.", "The remaining notes are on the crystal's structure and ground state.", "The crystal lies 15 meV per atom above another structure of this formula, one from the Materials Project in space group Pnma."]}, "run_times": {"this_property": ["r²SCAN single point, 2 runs (14 atoms): 8 s (24 k-points) and 19 s (180 k-points) on 4 vCPUs (AMD EPYC).", "r²SCAN single point with band energies (14 atoms, 24 k-points, bands at 82 k-points): 12 s on 16 vCPUs (AMD EPYC).", "r²SCAN single point with band energies, 2 runs (14 atoms, 24 k-points): 11 s (bands at 10 k-points) and 14 s (bands at 21 k-points) on 4 vCPUs (AMD EPYC).", "r²SCAN+SOC single point with band energies, 5 runs (14 atoms, 24 k-points): from 7 s (bands at 6 k-points) to 53 s (bands at 102 k-points) on 16 vCPUs, summing to 2.4 min.", "Gaussian-process model of a hybrid's correction to the bands, 3 runs: 1 to 2 s each on 4 vCPUs, summing to 4 s.", "HSE06+SOC single point with band energies, 2 runs (14 atoms, 12 k-points, light settings): 2.5 min (bands at 13 k-points) and 2.7 min (bands at 18 k-points) on 16 vCPUs (Intel Xeon).", "r²SCAN+SOC single point with band energies, 2 runs (14 atoms, 24 k-points, bands at 116 k-points): 1.8 to 9.7 min each on 16 vCPUs (Intel Xeon).", "BoltzTraP2, band interpolation and Boltzmann transport, 3 runs (14 atoms, 11 bands): from 16 s to 18 s (both of those: 385 irreducible k-points) on 4 vCPUs (AMD EPYC), summing to 51 s.", "Together these used 5.2 vCPU-hours."]}}